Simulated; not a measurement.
{"formula": "Ca2YPt3", "space_group": "Cmmm", "property": "Bader charges", "method": {"name": "r²SCAN, with Bader's analysis of the density", "program": "our DFT code", "known_error": "In our tests on over 100 crystals, our DFT code's and VASP's mean charges of an element differed by 0.01 e in the median, and by about 0.3 e at most, in perchlorates, where our DFT code's match a calculation with all the electrons."}, "notes": ["A Bader charge is not an oxidation state: in a salt it's usually smaller, and in an alloy it also counts how the atoms share the space.", "Our own script averages the atoms' charges, and gives any maximum of the density on a bond between two like atoms of a non-metal or metalloid to those atoms.", "Electrons between the atoms, as in an electride, count as an atom's unless the density has a maximum there.", "The values leave out spin–orbit coupling."], "structure": {"cell": {"a": 4.905, "b": 14.732, "c": 6.969}, "sites": [["Ca", "2a", 0, 0, 0], ["Ca", "2d", 0, 0, 0.5], ["Ca", "4i", 0, 0.3334, 0], ["Y", "4j", 0, 0.337, 0.5], ["Pt", "4l", 0, 0.5, 0.2547], ["Pt", "8n", 0, 0.1724, 0.2656]], "relaxed_in": "r²SCAN", "starting_structure": "a calculated one from the Alexandria database"}, "values": {"mean_charges_e": {"Ca": 1.37, "Y": 1.76, "Pt": -1.5}, "mean_basin_volumes_Å3": {"Ca": 12.7, "Y": 14.0, "Pt": 28.8}}, "ground_state": {"method": "r²SCAN", "program": "our DFT code", "energy_above_hull_meV_per_atom": 24, "magnetic_order": "none"}, "run_times": {"this_property": ["Our DFT code, r²SCAN single point with Bader charges (12 atoms, 360 k-points): 13 s on 16 vCPUs (AMD EPYC)."]}}